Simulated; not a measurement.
{"formula": "C13H15N3O3", "space_group": "Cc", "property": "refractive index and optical absorption", "method": {"name": "r²SCAN+rVV10 by independent particles, moved to HSE06's gap, without excitons, local fields, phonons or spin–orbit coupling", "program": "dft", "known_error": "In our tests on three crystals of molecules or rare-gas atoms the refractive index was 6 to 9% too high, partly because their relaxed cells are denser than the measured ones."}, "notes": ["Local fields, which are strong in a molecule or a molecular ion, would lower the index most along its bonds, and can halve the birefringence, though they hardly changed a carbonate's.", "The onsets rest on HSE06's gap, which is too narrow in such crystals, and leave out excitons, which lower a real edge and so take back much of that error, or reverse it. In our two tests, that gap lay 0.3 and 0.4 eV above the measured edge of absorption.", "The remaining notes are on the crystal's structure and ground state.", "In a crystal of molecules, the gap in r²SCAN+rVV10 was typically 35 to 45% narrower than by G₀W₀ in our tests."], "structure": {"cell": {"a": 9.013, "b": 10.643, "c": 12.456, "beta": 102.98}, "sites": [["C", "4a", 0, 0.0097, 0], ["C", "4a", 0.0263, 0.3385, 0.4325], ["C", "4a", 0.0391, 0.3426, 0.3154], ["C", "4a", 0.1332, 0.032, 0.4601], ["C", "4a", 0.1368, 0.3761, 0.6147], ["C", "4a", 0.1467, 0.0164, 0.3514], ["C", "4a", 0.2507, 0.0927, 0.5349], ["C", "4a", 0.2738, 0.0605, 0.3182], ["C", "4a", 0.2732, 0.2756, 0.1145], ["C", "4a", 0.3767, 0.1384, 0.5023], ["C", "4a", 0.39, 0.1231, 0.393], ["C", "4a", 0.4013, 0.218, 0.0746], ["C", "4a", 0.401, 0.2137, 0.9632], ["H", "4a", 0.0076, 0.3329, 0.7826], ["H", "4a", 0.0487, 0.4394, 0.2887], ["H", "4a", 0.0588, 0.0322, 0.7926], ["H", "4a", 0.1421, 0.293, 0.3072], ["H", "4a", 0.1878, 0.2041, 0.1197], ["H", "4a", 0.2179, 0.3479, 0.0573], ["H", "4a", 0.238, 0.1073, 0.6184], ["H", "4a", 0.256, 0.4218, 0.7703], ["H", "4a", 0.2834, 0.0471, 0.2339], ["H", "4a", 0.3137, 0.3161, 0.1962], ["H", "4a", 0.2921, 0.4319, 0.4615], ["H", "4a", 0.3053, 0.2501, 0.9027], ["H", "4a", 0.3501, 0.4482, 0.6631], ["H", "4a", 0.4647, 0.1891, 0.5594], ["H", "4a", 0.4412, 0.2019, 0.7615], ["O", "4a", 0.0029, 0.0152, 0.0993], ["O", "4a", 0.0144, 0.3309, 0.865], ["O", "4a", 0.3771, 0.4608, 0.4237], ["N", "4a", 0.0179, 0.3283, 0.6504], ["N", "4a", 0.1441, 0.3838, 0.5079], ["N", "4a", 0.2581, 0.4159, 0.6899]], "relaxed_in": "r²SCAN+rVV10", "starting_structure": "a measured one from the Crystallography Open Database"}, "values": {"refractive_index_at_long_wavelengths": 1.78, "electronic_permittivity": 3.18, "refractive_index_at_589_nm": 1.84, "refractive_index_at_589_nm_by_polarisation": {"along b": 1.62, "at 48° from c": 1.86, "at 35° from a": 2.0}, "birefringence_at_long_wavelengths": 0.328, "birefringence_at_589_nm": 0.379, "abbe_number": 20, "onset_of_direct_absorption_at_1_per_μm_eV": 4.29, "onset_above_band_gap_eV": 0.01, "onset_of_direct_absorption_at_10_per_μm_eV": 4.33, "direct_absorption_at_589_nm_per_μm": 0, "efficiency_of_an_ideal_solar_cell_0.5_μm_thick_by_direct_absorption_percent": 0.0}, "ground_state": {"method": "r²SCAN+rVV10", "program": "dft", "energy_above_hull_meV_per_atom": 141, "magnetic_order": "none"}, "notes_on_the_results": {"notes": ["Every transition is moved up by 0.81 eV, which makes the least direct gap 4.29 eV, as in HSE06. That is also its band gap, to within 0.02 eV.", "The transition across r²SCAN+rVV10's least direct gap, at Γ, is weak: its Kane energy 2|p|²/m is 0.09 eV, as a mean over polarisations. The first transition at that point whose mean Kane energy is 1 eV or more lies 0.24 eV higher. But absorption is strong just above that gap, so the transition across the least direct gap doesn't describe the edge.", "The polarisations' onsets lie close together: their spread, from where one reaches 1 per μm to where all do, is 0.02 eV.", "Up to 11 eV, the mean ε₂, smoothed by 0.1 eV, has peaks of 4.6 at 4.6 eV, 3.0 at 5.6 eV, 2.7 at 6.6 eV and 1.9 at 8.0 eV.", "The remaining notes are on the crystal's structure and ground state.", "Its volume ends 6% smaller than in the measured structure from which it began. The calculation leaves out thermal and zero-point expansion."]}, "run_times": {"this_property": ["HSE06 single point with band energies (68 atoms, 12 k-points, bands at 4 k-points): 32 s on 16 vCPUs (AMD EPYC).", "r²SCAN+rVV10 single point with independent-particle optics (68 atoms, 30 k-points, 251 bands, k·p interpolation between the k-points): 64 s on 16 vCPUs (AMD EPYC).", "r²SCAN+rVV10 single point with independent-particle optics (68 atoms, 30 k-points, 1 k-point for the optics, 92 empty bands): 23 s on 16 vCPUs (AMD EPYC).", "Together these used 32 vCPU-minutes."]}}